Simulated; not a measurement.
{"formula": "SrB4O7", "space_group": "Pmn2_1", "property": "the cohesive energy", "method": {"name": "diffusion Monte Carlo on cohesion, starting from the crystal as relaxed in r²SCAN", "program": "QMCPACK 4.4.0; Quantum ESPRESSO 7.5", "as_run": ["QMCPACK calculated the energy by diffusion Monte Carlo, with the nodes of LDA's orbitals, for the structure that r²SCAN relaxed, and moved no atom."], "by_quantity": ["cohesive energy: diffusion Monte Carlo"], "in_general": "Fixed-node diffusion Monte Carlo on LDA's orbitals with ccECP pseudopotentials, extrapolated from two supercells and two time steps, without vibrations or spin–orbit coupling. In our tests this set-up missed twelve simple crystals' measurements without zero-point energy (Goldzak et al., 2022) by 0.05 eV per atom on average and 0.12 at most. r²SCAN's average was 0.06. This set-up missed some compounds of Ti or later groups' metals by up to 0.8. Quantum ESPRESSO gives the crystal's orbitals and size corrections, and QMCPACK its energy. The free atoms are QMCPACK's on PySCF's orbitals, or PySCF's alone for H, Li, Be, Na and Mg. Our own scripts extrapolate the energies.", "caveats": ["The error is that of the walks' statistics and of the extrapolation from two supercells to an endless crystal, with an allowance for the fixed nodes and the pseudopotentials. That allowance, 0.06 eV per atom, mostly cancels between two forms of one formula. But a run scatters by about 0.02, or about its statistical error where that is larger, and such scatter doesn't cancel."]}, "notes": ["QMCPACK calculated the energy by diffusion Monte Carlo, with the nodes of LDA's orbitals, for the structure that r²SCAN relaxed, and moved no atom.", "The error is that of the walks' statistics and of the extrapolation from two supercells to an endless crystal, with an allowance for the fixed nodes and the pseudopotentials. That allowance, 0.06 eV per atom, mostly cancels between two forms of one formula. But a run scatters by about 0.02, or about its statistical error where that is larger, and such scatter doesn't cancel. The statistical error is a chosen aim, which longer walks would lower."], "values": {"cohesive_energy_by_diffusion_Monte_Carlo_in_eV_per_atom": 6.67, "correction_by_diffusion_Monte_Carlo_to_the_cohesive_energy_in_eV_per_atom": -0.02}, "structure": {"cell": {"a": 10.719, "b": 4.429, "c": 4.238}, "sites": [["Sr", "2a", 0, 0.2117, 0], ["B", "4b", 0.1217, 0.674, 0.4707], ["B", "4b", 0.249, 0.8218, 0.9954], ["O", "2a", 0, 0.7722, 0.5766], ["O", "4b", 0.1355, 0.7266, 0.1346], ["O", "4b", 0.1414, 0.357, 0.5421], ["O", "4b", 0.2223, 0.868, 0.6383]], "relaxed_in": "r²SCAN", "starting_structure": "a measured one from the Crystallography Open Database"}, "notes_on_the_results": {"notes": ["Cohesive energy by diffusion Monte Carlo: 6.67 ± 0.08 eV per atom, from free atoms with the same pseudopotentials, without zero-point motion.", "r²SCAN itself gives 6.69 eV per atom, so the correction by diffusion Monte Carlo is −0.02 ± 0.08.", "The walks were in supercells of 24 and 72 atoms at a time step of 0.025 Ha⁻¹, and in the smaller at 0.05 too. Their cohesive energies were first corrected in LDA, by −0.018 and +0.004 eV per atom for their k-points, and by −0.353 and −0.118 for their size, after Kwee, Zhang and Krakauer (2008). The extrapolation to an endless crystal then changes the larger's by +0.034, and that to no time step by −0.046. The walks' statistics alone give an error of 0.019."], "on_the_method": {"uncertainty_of_the_calculation": {"cohesive energy": "0.08 eV per atom"}}}, "run_times": {"this_calculation": ["Quantum ESPRESSO, LDA ground states without and with the KZK finite-size correction (24 atoms, 72 k-points, 420 Ry cutoff): 5.1 min on 32 vCPUs (Intel Xeon)."]}}